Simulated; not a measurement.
{"formula": "NaLiCa2Cl6", "space_group": "R3", "property": "Bader charges", "method": {"name": "r²SCAN+rVV10, with Bader's analysis of the density", "program": "our DFT code", "known_error": "In our tests on over 100 crystals, our DFT code's and VASP's mean charges of an element differed by 0.01 e in the median, and by about 0.3 e at most, in perchlorates, where our DFT code's match a calculation with all the electrons."}, "notes": ["A Bader charge is not an oxidation state: in a salt it's usually smaller, and in an alloy it also counts how the atoms share the space.", "Our own script averages the atoms' charges, and gives any maximum of the density on a bond between two like atoms of a non-metal or metalloid to those atoms.", "The remaining notes are on the crystal's structure and ground state.", "The gap of a halide in r²SCAN+rVV10 is typically 25 to 35% too narrow, by our tests."], "values": {"mean_charges_e": {"Na": 0.88, "Li": 0.92, "Ca": 1.61, "Cl": -0.83}, "mean_basin_volumes_Å3": {"Na": 8.9, "Li": 3.8, "Ca": 13.2, "Cl": 33.7}}, "structure": {"cell": {"a": 6.757, "c": 18.404}, "sites": [["Na", "3a", 0, 0, 0], ["Li", "3a", 0, 0, 0.4974], ["Ca", "3a", 0, 0, 0.3008], ["Ca", "3a", 0, 0, 0.8036], ["Cl", "9b", -0.0017, 0.699, 0.402], ["Cl", "9b", 0.0258, 0.3403, 0.5651]], "relaxed_in": "r²SCAN+rVV10", "starting_structure": "a calculated one from the Alexandria database"}, "ground_state": {"method": "r²SCAN+rVV10", "program": "our DFT code", "energy_above_hull_meV_per_atom": 21, "magnetic_order": "none"}, "run_times": {"this_property": ["Our DFT code, r²SCAN+rVV10 single point with Bader charges (10 atoms, 196 k-points): 32 s on 4 vCPUs (Intel Xeon)."]}}